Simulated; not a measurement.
{"formula": "NaV2Br6", "space_group": "C2/m", "property": "electric field gradients and quadrupole couplings", "method": {"name": "r²SCAN+U+rVV10 (U = 1 eV on V)", "program": "dft", "known_error": "In our tests on 74 crystals, none a known magnet or with a U, 83 quadrupole couplings lay typically 10% from the measured ones, but small ones can be far off, and in four salts with nearly degenerate d orbitals Fe's Mössbauer splittings were mostly 1.6 to 3 times too large."}, "notes": ["The gradients are for atoms at rest. Vzz is the tensor's principal value of largest size. A coupling is the size of eQVzz/h, for the isotope's tabulated quadrupole moment Q (Stone, IAEA, INDC(NDS)-0833, 2021). A site's number counts its element's sites in the structure's order.", "The gradients are those of the magnetic state, whose order, uneven filling of the orbitals or slight distortion can give a site a gradient or an asymmetry that the structure's symmetry forbids. Where it makes a site's atoms differ, the largest is given. An NQR line leaves out the hyperfine field of that order, which would split it.", "The remaining notes are on the crystal's structure and ground state.", "r²SCAN+U+rVV10 can choose the wrong magnetic order, or give one to a crystal that really has none.", "With a U, an order of the d orbitals can distort a crystal far more than it really does."], "caution": "Some of these results are doubtful; see the notes after them.", "structure": {"cell": {"a": 6.588, "b": 11.518, "c": 6.359, "beta": 90.18}, "sites": [["Na", "2a", 0, 0, 0], ["V", "4h", 0, 0.3343, 0.5], ["Br", "4i", 0.3624, 0, 0.2667], ["Br", "8j", 0.179, 0.179, 0.7314]], "relaxed_in": "r²SCAN+U+rVV10 (U = 1 eV on V)", "starting_structure": "a calculated one from the Alexandria database"}, "values": {"sites": {"Na": {"Vzz_1e21_V_per_m2": -0.19, "asymmetry": 0.03, "isotope": "23Na", "quadrupole_coupling_size_MHz": 0.472, "highest_NQR_line_MHz": 0.236}, "V": {"Vzz_1e21_V_per_m2": 3.22, "asymmetry": 0.82, "isotope": "51V", "quadrupole_coupling_size_MHz": 4.05, "highest_NQR_line_MHz": 0.805}, "Br1": {"Vzz_1e21_V_per_m2": -17.0, "asymmetry": 0.19, "Vzz_axis": "at 85° to its shortest bond (to V)", "isotope": "79Br", "quadrupole_coupling_size_MHz": 127, "highest_NQR_line_MHz": 63.9}, "Br2": {"Vzz_1e21_V_per_m2": -18.0, "asymmetry": 0.17, "Vzz_axis": "at 86° to its shortest bond (to V)", "isotope": "79Br", "quadrupole_coupling_size_MHz": 134, "highest_NQR_line_MHz": 67.4}}}, "ground_state": {"method": "r²SCAN+U+rVV10", "program": "dft", "energy_above_hull_meV_per_atom": 23, "magnetic_order": "ferromagnetic", "kind_of_order_is_decided_in_this_method": false}, "notes_on_the_results": {"notes": ["By Löwdin's projections, Br1's p orbital along the axis of Vzz holds 1.92 electrons, and the two across it 1.78 each on average; Br2's p orbital along the axis of Vzz holds 1.93 electrons, and the two across it 1.78 each on average. These counts move charge from anions to cations, so they compare only between sites with like neighbours, and to about 0.03 electron. In our tests an imbalance of under 0.2 electron followed the gradient poorly.", "At Na and V, a coarser mesh of k-points may change the gradient by up to a quarter, or by 0.04 × 10²¹ V/m² where it is small.", "Where the asymmetry is near 1, Vzz's sign and axis say little.", "The remaining notes are on the crystal's structure and ground state.", "The crystal's structure is within 0.1 Å of space group P-31m.", "The crystal's relaxation began in space group P-31m with 9 atoms in the primitive cell, and didn't keep that symmetry.", "The magnetic order is undecided, since the lowest states are too close to rank with confidence.", "The electrons with a U may settle in several states, and this is the lowest that a search found in this cell.", "The crystal comes out as a metal with its U, which suits insulators: a U favours moments, and an order of charges or orbitals that would open a gap can be missed."]}, "run_times": {"this_property": ["r²SCAN+U+rVV10 single point with electric field gradients, 2 runs (9 atoms, spin-polarised): 31 s (800 k-points) and 2.6 min (1,617 k-points) on 16 vCPUs.", "r²SCAN+U+rVV10 single point (9 atoms, 432 k-points, spin-polarised): 38 s on 16 vCPUs (Intel Xeon).", "Together these used 59 vCPU-minutes."]}}